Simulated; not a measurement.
{"formula": "YSeF", "space_group": "P2_1/m", "property": "refractive index and optical absorption", "method": {"name": "r²SCAN by independent particles, moved to HSE06's gap, without excitons, local fields, phonons or spin–orbit coupling", "program": "dft", "known_error": "In our tests on 54 crystals with direct gaps over 1.2 eV, it missed the refractive index measured below the gap by 3% on average, while Abbe numbers were about a quarter too high, and absorption near the edge was often only half the measured."}, "notes": ["The onsets share the error of HSE06's gap. In our tests on 150 semiconductors to which it gave 1 to 4 eV, HSE06 missed the measured gap by 0.3 eV on average, and was up to about 1 eV too narrow in ionic ones.", "The remaining notes are on the crystal's structure and ground state.", "The gap in r²SCAN is typically 20 to 30% too narrow, by our tests."], "caution": "Some of these results are doubtful; see the notes after them.", "structure": {"cell": {"a": 9.982, "b": 4.086, "c": 13.033, "beta": 104.73}, "sites": [["Y", "2e", 0.0389, 0.25, 0.3799], ["Y", "2e", 0.377, 0.25, 0.8864], ["Y", "2e", 0.5443, 0.25, 0.3726], ["Y", "2e", 0.8831, 0.25, 0.8609], ["Se", "2e", 0.1602, 0.25, 0.9885], ["Se", "2e", 0.3289, 0.25, 0.4819], ["Se", "2e", 0.5868, 0.25, 0.7708], ["Se", "2e", 0.7579, 0.25, 0.2642], ["F", "2e", 0.0859, 0.25, 0.2062], ["F", "2e", 0.5503, 0.25, 0.0444], ["F", "2e", 0.9128, 0.25, 0.6935], ["F", "2e", 1.0189, 0.25, 0.5501]], "relaxed_in": "r²SCAN", "starting_structure": "a calculated one from the Materials Project"}, "values": {"refractive_index_at_long_wavelengths": 2.21, "electronic_permittivity": 4.86, "refractive_index_at_589_nm": 2.32, "refractive_index_at_589_nm_by_polarisation": {"along b": 2.24, "along c": 2.28, "perpendicular to the bc plane": 2.43}, "birefringence_at_long_wavelengths": 0.166, "birefringence_at_589_nm": 0.193, "abbe_number": 14, "onset_of_direct_absorption_at_1_per_μm_eV": 3.55, "onset_above_band_gap_eV": 0.5, "onset_of_direct_absorption_at_10_per_μm_eV": 3.92, "direct_absorption_at_589_nm_per_μm": 0, "efficiency_of_an_ideal_solar_cell_0.5_μm_thick_by_direct_absorption_percent": 1.3}, "ground_state": {"method": "r²SCAN", "program": "dft", "energy_above_hull_meV_per_atom": 12, "magnetic_order": "none"}, "notes_on_the_results": {"notes": ["Every transition is moved up by 0.48 eV, which makes the least direct gap 3.05 eV, as in HSE06. That is also its band gap.", "The transition across r²SCAN's least direct gap, at Γ, is forbidden or nearly so: its Kane energy 2|p|²/m is under 0.01 eV. The first transition at that point whose mean Kane energy is 1 eV or more lies 0.53 eV higher.", "Direct absorption that is under 1 per μm, but can still matter in a thick piece, begins at the least direct gap of 3.05 eV.", "Some polarisation reaches 1 per μm at 3.38 eV, and at 3.89 eV all of them do, a spread of 0.51 eV. The first polarisation lies along b and the last at 20° from a, 90° apart. In between, the strongest absorption falls back to 1.0 per μm, at 3.52 eV.", "Up to 10 eV, the mean ε₂, smoothed, has peaks of 6.0 at 4.7 eV and 6.3 at 7.6 eV.", "Sunlight (AM1.5G) offers 1.6 mA/cm² above the band gap of 3.05 eV, of which a film 500 nm thick on a mirror, with no reflection at its front, absorbs 0.5. With only the radiative loss of a perfect absorber with that gap, a film's efficiency would be 1.3%.", "Spin–orbit coupling, which is left out, narrows the band gap by 0.06 eV, and may move the onsets by as much."]}, "run_times": {"this_property": ["HSE06 single point with band energies (24 atoms, 18 k-points, bands at 2 k-points): 42 s on 16 vCPUs (AMD EPYC).", "r²SCAN single point with independent-particle optics, 2 runs (24 atoms, 36 k-points): 40 s (1 k-point for the optics, 85 empty bands) and 32 min (137 empty bands) on 4 vCPUs (AMD EPYC).", "Together these used 2.4 vCPU-hours."]}}